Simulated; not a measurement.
{"formula": "MgMn3Ru3P4", "space_group": "P-6m2", "property": "relaxed structure and formation energy", "method": {"name": "r²SCAN", "program": "dft", "known_error": "On magnetic metals in our tests, it missed measured formation enthalpies by 0.08 eV per atom and volumes by 2% on average. Its competing phases and elements may have used any of our builds. Put on one zero, their energies agreed within 0.13 meV per atom in nine of ten, but about one magnetic run in fifty ended in another state."}, "notes": ["A learned potential took the relaxation's first steps, and DFT finished it. No distortion of lower symmetry was looked for, except any that an order of spins or orbitals brings, so the crystal may be unstable against one.", "The hull is built from a list of measured and predicted phases of these elements, in the same method. Most of those were relaxed by a learned potential and then loosely by DFT, which in a few left the potential's cell as it was.", "In our tests the cohesive energies of 22 transition metals missed by 0.4 eV per atom on average, and a compound carries its elements' errors in proportion.", "The states at the Fermi level are averaged over about 0.1 eV.", "A label such as P1 counts that element's sites, in the structure's order.", "Our list of phases has no other structure of this formula, so none was compared.", "r²SCAN can give a metal moments that are too large, or that the real one lacks, and can choose the wrong order."], "structure": {"cell": {"a": 7.162, "c": 3.35}, "sites": [["Mg", "1a", 0, 0, 0], ["Mn", "3j", 0.5428, 0.4572, 0], ["Ru", "3k", 0.1986, 0.8014, 0.5], ["P", "1c", "1/3", "2/3", 0], ["P", "3k", 0.8237, 0.1763, 0.5]], "relaxed_in": "r²SCAN", "before_relaxation": {"source": "a calculated one from the Open Quantum Materials Database", "space_group": "P-6m2", "cell": {"a": 7.128, "c": 3.308}, "sites": [["Mg", "1a", 0, 0, 0], ["Mn", "3j", 0.5448, 0.4552, 0], ["Ru", "3k", 0.1968, 0.8032, 0.5], ["P", "1c", "1/3", "2/3", 0], ["P", "3k", 0.8151, 0.1849, 0.5]]}}, "values": {"formation_energy_eV_per_atom": -0.675, "energy_above_hull_meV_per_atom": 21, "cohesive_energy_eV_per_atom": 4.66, "band_gap_eV": 0.0, "states_at_fermi_level_per_eV_per_atom": 0.51, "unenhanced_sommerfeld_coefficient_mJ_per_K2_per_mol_of_atoms": 1.2, "density_g_per_cm3": 6.88, "volume_Å3_per_atom": 13.53, "magnetic_order": "antiferromagnetic", "kind_of_order_is_decided_in_this_method": true, "net_moment_μB_per_formula_unit": 0.0, "dimensions_of_bonding": 3, "is_polar": false, "nearest_neighbours_Å": {"Ru–P": 2.34, "Mn–P": 2.44, "Mg–P": 2.75}, "neighbours": {"Mg": "6 P at 2.75 Å and 6 Ru at 2.98 Å [MgP₆ trigonal prism]", "Mn": "5 P (4 at 2.44 and 1 at 2.60 Å), 2 Mn at 2.66 Å and 4 Ru at 2.83 Å", "Ru": "4 P (2 at 2.34 and 2 at 2.37 Å), 4 Mn at 2.83 Å, 2 Ru at 2.90 Å and 2 Mg at 2.98 Å [RuP₄ tetrahedron, angles 90 to 114°]", "P1": "6 Ru at 2.37 Å and 3 Mn at 2.60 Å", "P2": "2 Ru at 2.34 Å, 4 Mn at 2.44 Å and 2 Mg at 2.75 Å"}, "shortest_distances_of_other_pairs_Å": {"Mg–Mg": 3.35, "Mg–Mn": 3.62}, "lowest_mixture_of_other_formulas": [{"formula": "MnRuP", "space_group": "Pnma", "share_of_atoms": 0.758, "formation_energy_eV_per_atom": -0.676, "structure_is_by_analogy": true}, {"formula": "Mg3P2", "space_group": "Ia-3", "share_of_atoms": 0.151, "formation_energy_eV_per_atom": -0.824, "structure_is_from": "the Materials Project"}, {"formula": "RuP2", "space_group": "Pnnm", "share_of_atoms": 0.061, "formation_energy_eV_per_atom": -0.69, "structure_is_from": "the Materials Project"}, {"formula": "Mn2P", "space_group": "Pnma", "share_of_atoms": 0.03, "formation_energy_eV_per_atom": -0.553, "structure_is_by_analogy": true}], "energy_above_that_mixture_meV_per_atom": 21}, "notes_on_the_results": {"notes": ["Through its 6 P, Mg shares faces with 2 Mg, edges with 6 Mn and 6 Ru, and corners with 12 Mn. Through its 5 P, Mn shares edges with 2 Mg, 4 Mn and 4 Ru, and corners with 4 Mg, 6 Mn (Mn–P–Mn 120 to 122°) and 6 Ru. Through its 4 P, Ru shares edges with 2 Mg, 4 Mn and 2 Ru, and corners with 6 Mn and 8 Ru (Ru–P–Ru 90 to 139°).", "The formation energy is relative to hcp Mg, antiferromagnetic δ-Mn (lower in r²SCAN than its usual form), hcp Ru and black P (measured enthalpies usually start from red P or else from white P, which lies higher).", "The Mn₂P in the mixture lies 18 meV per atom below a measured form, which is in space group P-62m (COD 1539073)."]}, "run_times": {"relaxation_and_ground_state": ["The learned potential PET-OMat, first guess at the structure, which DFT may not use (11 atoms): 9 s on 4 vCPUs (AMD EPYC).", "r²SCAN single point, 2 runs (11 atoms, spin-polarised): 14 s (112 k-points) and 29 s (432 k-points, light settings) on 4 vCPUs (AMD EPYC).", "r²SCAN single point, 11 runs (spin-polarised): from 14 s (11 atoms, 432 k-points, light settings) to 43 s (22 atoms, 216 k-points, light settings) on 16 vCPUs (AMD EPYC), summing to 4.7 min.", "r²SCAN relaxation, 4 runs (spin-polarised): from 25 s (11 atoms, 784 k-points, 5 steps) to 63 s (22 atoms, 128 k-points, 6 steps) on 16 vCPUs (AMD EPYC), summing to 2.5 min.", "r²SCAN single point with band energies (22 atoms, 392 k-points, bands at 84 k-points, spin-polarised): 62 s on 16 vCPUs (AMD EPYC).", "Together these used 2.2 vCPU-hours."]}}